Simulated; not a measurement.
{"formula": "LaMg2Zn2Ga2", "space_group": "R-3m", "property": "Bader charges", "method": {"name": "r²SCAN, with Bader's analysis of the density", "program": "our DFT code", "known_error": "In our tests on over 100 crystals, our DFT code's and VASP's mean charges of an element differed by 0.01 e in the median, and by about 0.3 e at most, in perchlorates, where our DFT code's match a calculation with all the electrons."}, "notes": ["A Bader charge is not an oxidation state: in a salt it's usually smaller, and in an alloy it also counts how the atoms share the space.", "Our own script averages the atoms' charges, and gives any maximum of the density on a bond between two like atoms of a non-metal or metalloid to those atoms.", "Electrons between the atoms, as in an electride, count as an atom's unless the density has a maximum there."], "structure": {"cell": {"a": 4.391, "c": 25.745}, "sites": [["La", "3a", 0, 0, 0], ["Mg", "6c", 0, 0, 0.1358], ["Zn", "6c", 0, 0, 0.4153], ["Ga", "6c", 0, 0, 0.2515]], "relaxed_in": "r²SCAN", "starting_structure": "a calculated one from the Alexandria database"}, "values": {"mean_charges_e": {"La": 1.41, "Mg": 1.44, "Zn": -0.59, "Ga": -1.56}, "mean_basin_volumes_Å3": {"La": 24.0, "Mg": 7.8, "Zn": 21.8, "Ga": 30.0}}, "ground_state": {"method": "r²SCAN", "program": "our DFT code", "energy_above_hull_meV_per_atom": 21, "magnetic_order": "none"}, "run_times": {"this_property": ["Our DFT code, r²SCAN single point with Bader charges (7 atoms, 722 k-points): 20 s on 4 vCPUs (AMD EPYC)."]}}